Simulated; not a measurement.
{"formula": "Y2SiI2", "space_group": "R-3m", "property": "effective masses", "method": {"name": "r²SCAN+rVV10 without spin–orbit coupling or phonons, as the bare bands' conductivity masses, averaged over each edge's carriers at 300 K", "program": "The DFT code and BoltzTraP2 26.3.1", "known_error": "In our tests against HSE06 with spin–orbit coupling, r²SCAN's mean masses were 8% off for the electrons of 12 semiconductors and 13% off for the holes of nine, which were mostly too light."}, "notes": ["A carrier's mass is the harmonic mean over directions.", "The distance to the next band is the least at one k-point, among the states within 0.1 eV of the edge.", "Spin–orbit coupling on its heavy atoms can change the masses markedly.", "Spin–orbit coupling splits a degenerate valence top, and can make the holes' density-of-states mass lighter.", "Coordinates of k are in the reciprocal axes of the conventional cell."], "caution": "The crystal's structure or ground state is in some doubt; see the notes after the results.", "structure": {"cell": {"a": 4.203, "c": 31.662}, "sites": [["Y", "6c", 0, 0, 0.3824], ["Si", "3a", 0, 0, 0], ["I", "6c", 0, 0, 0.221]], "relaxed_in": "r²SCAN+rVV10", "starting_structure": "a calculated one, made by putting other elements into a structure from the Materials Project or the Crystallography Open Database and relaxing it with the learned potential PET-OMat"}, "values": {"electron_mass_mₑ": 0.35, "electron_masses_by_direction_mₑ": {"in the ab plane": 0.24, "along c": 7.7}, "electron_density_of_states_mass_mₑ": 1.7, "effective_density_of_conduction_states_at_300_K_per_cm3": 5.7e+19, "conduction_bottom_at": "zone-boundary point k = (0.5, 0, 0.5)", "distance_to_the_next_conduction_band_eV": 2.5, "hole_mass_mₑ": 0.9, "hole_masses_by_direction_mₑ": {"in the ab plane": 0.62, "along c": 10}, "hole_density_of_states_mass_mₑ": 1.9, "effective_density_of_valence_states_at_300_K_per_cm3": 6.8e+19, "valence_top_at": "Γ", "distance_to_the_next_valence_band_eV": 0.0}, "ground_state": {"method": "r²SCAN+rVV10", "program": "dft", "energy_above_hull_meV_per_atom": 0, "magnetic_order": "none"}, "notes_on_the_results": {"notes": ["Two bands meet at the valence top, to within 5 meV.", "The remaining notes are on the crystal's structure and ground state.", "In r²SCAN+rVV10, a gap as narrow as this crystal's is often half the real one, or less."]}, "run_times": {"this_property": ["r²SCAN+rVV10 single point with band energies (5 atoms, 169 k-points, bands at 49 k-points): 9 s on 4 vCPUs (Intel Xeon).", "r²SCAN+rVV10 single point with band energies, 5 runs (5 atoms, 169 k-points): from 6 s (bands at 251 k-points) to 12 s (bands at 252 k-points) on 16 vCPUs (Intel Xeon), summing to 45 s.", "BoltzTraP2, band interpolation and Boltzmann transport (5 atoms, 3 bands, 717 irreducible k-points): 28 s on 4 vCPUs (AMD EPYC).", "Together these used 14 vCPU-minutes."]}}